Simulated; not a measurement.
{"formula": "Ca2PtAg", "space_group": "Fm-3m", "property": "Bader charges", "method": {"name": "r²SCAN, with Bader's analysis of the density", "program": "our DFT code", "known_error": "In our tests on over 100 crystals, our DFT code's and VASP's mean charges of an element differed by 0.01 e in the median, and by about 0.3 e at most, in perchlorates, where our DFT code's match a calculation with all the electrons."}, "notes": ["A Bader charge is not an oxidation state: in a salt it's usually smaller, and in an alloy it also counts how the atoms share the space.", "Our own script averages the atoms' charges, and gives any maximum of the density on a bond between two like atoms of a non-metal or metalloid to those atoms.", "Electrons between the atoms, as in an electride, count as an atom's unless the density has a maximum there.", "The values leave out spin–orbit coupling."], "caution": "The crystal's structure or ground state is in some doubt; see the notes after the results.", "values": {"mean_charges_e": {"Ca": 1.36, "Pt": -1.81, "Ag": -0.91}, "mean_basin_volumes_Å3": {"Ca": 13.6, "Pt": 34.8, "Ag": 28.1}}, "structure": {"cell": {"a": 7.117}, "sites": [["Ca", "8c", 0.25, 0.25, 0.25], ["Pt", "4a", 0, 0, 0], ["Ag", "4b", 0.5, 0.5, 0.5]], "relaxed_in": "r²SCAN", "starting_structure": "a calculated one from the Alexandria database"}, "ground_state": {"method": "r²SCAN", "program": "our DFT code", "energy_above_hull_meV_per_atom": 39, "magnetic_order": "none"}, "notes_on_the_results": {"notes": ["The remaining notes are on the crystal's structure and ground state.", "The crystal lies 39 meV per atom above another structure of this formula, one from Alexandria in space group P2_1/m."]}, "run_times": {"this_property": ["Our DFT code, r²SCAN single point with Bader charges (4 atoms, 13×13×13 k-mesh): 7 s on 4 vCPUs (AMD EPYC)."]}}